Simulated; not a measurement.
{"formula": "HfNiRh2", "space_group": "P4/mmm", "property": "orbital make-up of the electronic states", "method": {"name": "r²SCAN, with Löwdin's projections of the states", "program": "our DFT code", "known_error": "In our tests on 61 crystals, our DFT code and VASP agreed within 0.05 eV on a centre and 1 point on a share nine times in ten, but another choice of orbitals often changes a share by 10 to 60% of itself, and typically moves a centre by 0.1 eV, or by 0.3 for an early metal's d and 0.7 for a metal's p."}, "notes": ["Our DFT code projects the states on free atoms' orbitals, made orthogonal by Löwdin's method, and our own script averages over energy, so counts and shares are approximate.", "A shell's centre is the mean energy of the middle 80% of its filled states, over all its element's atoms, and its marks are the means around their 10% and 90% points. Its count includes its share of the bonds, so a formally empty shell has one too.", "Energies are from the Fermi level, and states are counted down to −12 eV, or −17 for Hf 5d. A shell may have gaps between its marks, so its centre is a mean and needn't be a level. Weight in a distant band can pull a mark far out, and the centre too.", "Densities of states are of both spins, and are converged to about 5%, except beside narrow peaks and in dips. Those at the Fermi level are averaged over about 0.1 eV, so beside a steep edge they take in its tail.", "The rest of the states lies in shells that aren't named, such as most elements' outer s, or in no orbital, as between the atoms. Most metals' empty p shells aren't projected on, so their neighbours' counts and shares take in part of that weight.", "These states are calculated without spin–orbit coupling, which would split Hf 5d.", "The remaining notes are on the crystal's structure and ground state.", "r²SCAN can give a metal moments that are too large, or that the real one lacks, and can choose the wrong order."], "structure": {"cell": {"a": 3.916, "c": 3.743}, "sites": [["Hf", "1a", 0, 0, 0], ["Ni", "1c", 0.5, 0.5, 0], ["Rh", "2e", 0, 0.5, 0.5]], "relaxed_in": "r²SCAN", "starting_structure": "a calculated one from the Alexandria database"}, "values": {"filled_shells": {"Hf 5d": {"electrons_per_atom": 3.0, "centre_eV": -2.92, "lower_mark_eV": -4.9, "upper_mark_eV": -0.6}, "Ni 3d": {"electrons_per_atom": 8.7, "centre_eV": -1.73, "lower_mark_eV": -3.6, "upper_mark_eV": -0.6}, "Rh 4d": {"electrons_per_atom": 8.3, "centre_eV": -2.59, "lower_mark_eV": -4.5, "upper_mark_eV": -0.7}}, "states_at_the_fermi_level_per_eV_per_atom": 0.76, "mean_states_per_eV_per_atom_in_ranges_from_the_fermi_level": {"−1.5 to 0 eV": 1.61, "−0.3 to 0 eV": 1.18, "0 to 0.3 eV": 0.51, "0 to 1.5 eV": 0.32}, "shares_at_the_fermi_level_percent": {"Rh 4d": 49, "Ni 3d": 25, "Hf 5d": 12, "the rest": 14}, "states_at_the_fermi_level_per_eV_per_atom_of_its_element": {"Hf 5d": 0.36, "Ni 3d": 0.75, "Rh 4d": 0.75}}, "ground_state": {"method": "r²SCAN", "program": "our DFT code", "energy_above_hull_meV_per_atom": 2, "magnetic_order": "ferromagnetic"}, "notes_on_the_results": {"notes": ["Within 1.5 eV of the Fermi level the density of states, per eV and atom and averaged over about 0.1 eV, is highest (2.31) at −1.40 eV. Within 1.5 eV of the Fermi level it is lowest (0.057) at +1.45 eV."]}, "run_times": {"this_property": ["Our DFT code, r²SCAN single point with density of states (4 atoms, 810 k-points, 5,202-point k-mesh for the density of states, spin-polarised): 57 s on 4 vCPUs (AMD EPYC)."]}}